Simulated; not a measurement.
{"formula": "C28H36S2", "space_group": "P-1", "property": "effective masses", "method": {"name": "r²SCAN+rVV10 without spin–orbit coupling or phonons, as the bare bands' conductivity masses, averaged over each edge's carriers at 300 K", "program": "The DFT code and BoltzTraP2 26.3.1"}, "notes": ["A carrier's mass is the harmonic mean over directions.", "The distance to the next band is the least at one k-point, among the states within 0.1 eV of the edge.", "Values are capped at 50 mₑ. A heavier mass is only rough, and the interpolation's noise can make it far too light.", "Coordinates of k are in the reciprocal axes of the conventional cell.", "The remaining notes are on the crystal's structure and ground state.", "In a crystal of molecules, the gap in r²SCAN+rVV10 was typically 35 to 45% narrower than by G₀W₀ in our tests."], "caution": "Some of these results are doubtful; see the notes after them.", "values": {"electron_mass_mₑ": 3.3, "electron_masses_by_direction_mₑ": {"at 7° from a": 1.3, "at 2° from b": 8.9, "normal to the ab plane": "over 50"}, "electron_density_of_states_mass_mₑ": 4.8, "effective_density_of_conduction_states_at_300_K_per_cm3": 2.7e+20, "conduction_bottom_at": "zone-boundary point k = (0.5, 0.5, 0)", "distance_to_the_next_conduction_band_eV": 0.19, "hole_mass_mₑ": 4.3, "hole_masses_by_direction_mₑ": {"along a": 1.5, "at 8° from b": 38, "normal to the ab plane": "over 50"}, "hole_density_of_states_mass_mₑ": 6.4, "effective_density_of_valence_states_at_300_K_per_cm3": 4e+20, "valence_top_at": "zone-boundary point k = (0, 0, 0.5)", "distance_to_the_next_valence_band_eV": 0.26}, "structure": {"cell": {"a": 5.965, "b": 9.116, "c": 11.465, "alpha": 67.35, "beta": 77.19, "gamma": 80.99}, "sites": [["C", "2i", 0.0423, 0.2544, 0.4654], ["C", "2i", 0.0616, 0.7281, 0.1922], ["C", "2i", 0.0874, 0.2045, 0.8925], ["C", "2i", 0.112, 0.1988, 0.3521], ["C", "2i", 0.1754, 0.6324, 0.5435], ["C", "2i", 0.2405, 0.6296, 0.0297], ["C", "2i", 0.2508, 0.6323, 0.15], ["C", "2i", 0.303, 0.0987, 0.8839], ["C", "2i", 0.3317, 0.0876, 0.3579], ["C", "2i", 0.3761, 0.071, 0.7576], ["C", "2i", 0.3978, 0.54, 0.8459], ["C", "2i", 0.4037, 0.0394, 0.2409], ["C", "2i", 0.408, 0.5435, 0.9672], ["C", "2i", 0.4374, 0.5454, 0.2115], ["H", "2i", 0.03, 0.861, 0.653], ["H", "2i", 0.0178, 0.1501, 0.5549], ["H", "2i", 0.0368, 0.7451, 0.2827], ["H", "2i", 0.1362, 0.3033, 0.2627], ["H", "2i", 0.1851, 0.3133, 0.4703], ["H", "2i", 0.1527, 0.5275, 0.6321], ["H", "2i", 0.2201, 0.5904, 0.4633], ["H", "2i", 0.238, 0.0179, 0.7419], ["H", "2i", 0.2537, 0.6051, 0.7991], ["H", "2i", 0.281, 0.9832, 0.963], ["H", "2i", 0.2631, 0.9824, 0.2314], ["H", "2i", 0.3227, 0.6907, 0.5434], ["H", "2i", 0.3086, 0.9812, 0.4458], ["H", "2i", 0.4014, 0.1851, 0.6772], ["H", "2i", 0.4432, 0.1491, 0.9003], ["H", "2i", 0.4279, 0.1477, 0.1546], ["H", "2i", 0.4509, 0.5481, 0.3034], ["H", "2i", 0.4716, 0.1473, 0.365], ["S", "2i", 0.0007, 0.7435, 0.9725]], "relaxed_in": "r²SCAN+rVV10", "starting_structure": "a measured one from the Crystallography Open Database"}, "ground_state": {"method": "r²SCAN+rVV10", "program": "dft", "energy_above_hull_meV_per_atom": 75, "magnetic_order": "none"}, "notes_on_the_results": {"notes": ["Electrons, whose edge lies at the zone-boundary point k = (0.5, 0.5, 0): 1.28 mₑ at 7° from a, 8.94 at 2° from b and 470 normal to the ab plane, with a harmonic mean of 3.34. Their density-of-states mass, with all bands and valleys, is 4.84 mₑ. At the edge's own wavevector, the next band lies 0.30 eV higher. Among the states within 0.1 eV of the edge, that vertical distance falls to about 0.19 eV.", "Holes, whose edge lies at the zone-boundary point k = (0, 0, 0.5): 1.48 mₑ along a, 38.1 at 8° from b and 3800 normal to the ab plane, with a harmonic mean of 4.27. Their density-of-states mass, with all bands and valleys, is 6.35 mₑ. At the edge's own wavevector, the next band lies 0.41 eV lower. Among the states within 0.1 eV of the edge, that vertical distance falls to about 0.26 eV.", "HSE06 puts the conduction bottom at zone-boundary point k = (0.5, 0.5, 0.5), so the electrons' masses may differ from these."], "on_the_method": {"known_error": "We have no test on crystals of molecules or on bands as narrow as its electrons' and holes', whose masses depend strongly on the functional, and whose real carriers often hop as small polarons."}}, "run_times": {"this_property": ["r²SCAN+rVV10 single point with band energies, 6 runs (66 atoms, 24 k-points): from 12 s (bands at 1 k-point) to 60 s (bands at 320 k-points) on 16 vCPUs, summing to 3.5 min.", "BoltzTraP2, band interpolation and Boltzmann transport (66 atoms, 4 bands, 512 irreducible k-points): 4 s on 4 vCPUs (Intel Xeon).", "Together these used 56 vCPU-minutes."]}}